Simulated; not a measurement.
{"formula": "CrSb3(PO4)6", "space_group": "R3", "property": "relaxed structure and formation energy", "method": {"name": "r²SCAN+U (U = 1 eV on Cr)", "program": "dft", "known_error": "On oxides and halides with a U in our tests, it missed measured formation enthalpies by 0.03 eV per atom and volumes by 1% on average. Its competing phases and elements may have used one too. Put on one zero, their energies agreed within 0.13 meV per atom in nine of ten, but about one magnetic run in fifty ended in another state."}, "notes": ["A learned potential took the relaxation's first steps, and DFT finished it. No distortion of lower symmetry was looked for, except any that an order of spins or orbitals brings, so the crystal may be unstable against one.", "The values with spin–orbit coupling rest on a further run, with no atom moved and the spins started along c. All the others leave it out.", "The hull is built from a list of measured and predicted phases of these elements, in the same method. Most of those were relaxed by a learned potential and then loosely by DFT, which in a few left the potential's cell as it was.", "The energies of the metals with a U, and of O₂, F₂ and Cl₂, each have a shift that is fitted to measured formation enthalpies.", "A label such as Sb1 counts that element's sites, in the structure's order.", "The formation energy is relative to Cr's fitted energy, rhombohedral Sb, black P (measured enthalpies usually start from red P or else from white P, which lies higher) and O₂'s fitted energy.", "Our list of phases has no other structure of this formula, so none was compared.", "In our tests on oxides, the gap in r²SCAN with a U missed measured ones by 0.5 eV on average, and was about as often too wide as too narrow.", "r²SCAN+U can choose the wrong magnetic order, or give one to a crystal that really has none."], "caution": "Some of these results are doubtful; see the notes after them.", "structure": {"cell": {"a": 8.295, "c": 22.231}, "sites": [["Cr", "3a", 0, 0, -0.0003], ["Sb", "3a", 0, 0, 0.2088], ["Sb", "3a", 0, 0, 0.4943], ["Sb", "3a", 0, 0, 0.7029], ["P", "9b", 0.0016, 0.7127, 0.6028], ["P", "9b", 0.0033, 0.2853, 0.0994], ["O", "9b", -0.0011, 0.8029, 0.5422], ["O", "9b", 0.0322, 0.2019, 0.4416], ["O", "9b", 0.0819, 0.22, 0.7537], ["O", "9b", 0.0819, 0.2197, 0.0511], ["O", "9b", 0.1434, 0.4611, 0.8275], ["O", "9b", 0.1638, 0.6938, 0.9297], ["O", "9b", 0.1938, 0.7527, 0.6166], ["O", "9b", 0.1978, 0.7527, 0.3187]], "relaxed_in": "r²SCAN+U (U = 1 eV on Cr)", "before_relaxation": {"source": "a calculated one from the Alexandria database", "space_group": "R3", "cell": {"a": 8.411, "c": 22.488}, "sites": [["Cr", "3a", 0, 0, 0], ["Sb", "3a", 0, 0, 0.2083], ["Sb", "3a", 0, 0, 0.4948], ["Sb", "3a", 0, 0, 0.7029], ["P", "9b", 0.0007, 0.7124, 0.6027], ["P", "9b", 0.0029, 0.2863, 0.0999], ["O", "9b", 0.001, 0.8028, 0.5422], ["O", "9b", 0.0313, 0.2012, 0.4418], ["O", "9b", 0.0791, 0.218, 0.7547], ["O", "9b", 0.0791, 0.2197, 0.0515], ["O", "9b", 0.142, 0.458, 0.828], ["O", "9b", 0.1628, 0.6907, 0.9297], ["O", "9b", 0.1907, 0.7492, 0.6166], ["O", "9b", 0.1974, 0.7528, 0.3187]]}}, "values": {"formation_energy_eV_per_atom": -2.208, "energy_above_hull_meV_per_atom": 0, "band_gap_eV": 2.78, "gap_is_direct": false, "least_direct_gap_eV": 2.83, "density_g_per_cm3": 3.71, "volume_Å3_per_atom": 12.99, "magnetic_order": "ferromagnetic", "kind_of_order_is_decided_in_this_method": false, "net_moment_μB_per_formula_unit": 3.0, "formation_energy_with_spin_orbit_eV_per_atom": -2.204, "band_gap_with_spin_orbit_eV": 2.79, "dimensions_of_bonding": 3, "is_polar": true, "nearest_neighbours_Å": {"P–O": 1.49, "Sb–O": 1.95, "Cr–O": 1.96}, "neighbours": {"Cr": "6 O (3 at 1.96 and 3 at 1.97 Å) [CrO₆ octahedron]", "Sb1, Sb2 and Sb3": "6 O at 1.95 to 1.96 Å [SbO₆ octahedron, angles 84 to 97°]", "P1 and P2": "4 O at 1.49 to 1.56 Å", "O1, O2, O3, O5, O6 and O8": "1 P at 1.54 to 1.56 Å and 1 Sb at 1.95 to 1.96 Å (P–O–Sb 136 to 153°)", "O4 and O7": "1 P at 1.49 Å and 1 Cr at 1.96 to 1.97 Å (P–O–Cr 138 to 142°)"}, "lowest_mixture_of_other_formulas": [{"formula": "SbO(PO4)", "space_group": "C2/c", "share_of_atoms": 0.618, "formation_energy_eV_per_atom": -2.045, "structure_is_from": "the Materials Project"}, {"formula": "CrP3O9", "space_group": "P2_1/c", "share_of_atoms": 0.382, "formation_energy_eV_per_atom": -2.431, "structure_is_from": "the Materials Project"}], "energy_above_that_mixture_meV_per_atom": -15}, "notes_on_the_results": {"notes": ["Through its 6 O, Cr shares corners with 6 P. Through its 6 O, each Sb shares corners with 6 P. Through its 4 O, each P shares corners with 1 Cr and 3 Sb.", "The relaxed crystal is itself among the listed phases, one from Alexandria.", "The magnetic order is undecided, since the lowest states are too close to rank with confidence. The spins lie 8.3 Å or more apart and hardly couple, so they would be paramagnetic at all but the lowest temperatures.", "Occupations of the d shells' natural orbitals, out of 1 for each spin, with U = 1 eV on Cr: Cr, majority 0.97 × 3, 0.26 × 2 and minority 0.22 × 2, 0.08 × 3.", "The band gap is indirect, from a point near k = (0.73, −0.36, 0.02) to Γ. Both edges of the gap belong to the majority spin. The least direct gap within one spin lies at Γ. Here k is in the reciprocal axes of the conventional cell."]}, "run_times": {"relaxation_and_ground_state": ["The learned potential PET-OMat, first guess at the structure, which DFT may not use (34 atoms): 10 s on 4 vCPUs (AMD EPYC).", "r²SCAN+U single point, 10 runs (spin-polarised): from 11 s (34 atoms, 25 k-points, light settings) to 2.8 min (68 atoms, 64 k-points) on 16 vCPUs (AMD EPYC), summing to 8.2 min.", "r²SCAN+U single point (34 atoms, 25 k-points, light settings): 21 s on 4 vCPUs (AMD EPYC).", "r²SCAN+U relaxation (34 atoms, 25 k-points, spin-polarised, 6 steps): 22 s on 16 vCPUs (AMD EPYC).", "r²SCAN+U single point with band energies, 3 runs (34 atoms, spin-polarised): from 26 s (16 k-points, bands at 13 k-points) to 80 s (128 k-points, bands at 45 k-points) on 16 vCPUs (AMD EPYC), summing to 2.6 min.", "r²SCAN+U+SOC single point with band energies (34 atoms, 16 k-points, bands at 13 k-points): 2.4 min on 16 vCPUs (AMD EPYC).", "Together these used 3.7 vCPU-hours."]}}